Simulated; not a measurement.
{"formula": "Li2EuYF8", "space_group": "I-4", "property": "band gap", "method": {"name": "HSE06, without phonons or spin–orbit coupling", "program": "dft", "known_error": "We have no test on trivalent europium, whose empty 4f level may set the gap, and in our tests on three chalcogenides of divalent europium, whose gaps start from 4f levels, HSE06 was 1 to 1.5 eV narrower than the measured gap."}, "notes": ["HSE06 with spin–orbit coupling isn't set up here for magnets.", "Spin–orbit coupling, which is left out, splits a partly filled f shell, and may change this gap markedly.", "Coordinates of k are in the reciprocal axes of the conventional cell.", "The remaining notes are on the crystal's structure and ground state.", "r²SCAN puts Eu's filled 4f levels too high, which narrows the gap of a compound of divalent Eu or closes it, and its volume can be 5% too small. It also binds trivalent Eu too weakly, by about 0.6 eV for each Eu atom beyond its usual error, in our test against measurement.", "r²SCAN can choose the wrong magnetic order, or give one to a crystal that really has none."], "caution": "The crystal's structure or ground state is in some doubt; see the notes after the results.", "values": {"band_gap_eV": 5.43, "gap_type": "direct", "valence_top_at": "Γ", "conduction_bottom_at": "Γ", "least_direct_gap_eV": 5.43, "band_gap_with_spin_orbit_eV": null}, "structure": {"cell": {"a": 5.185, "c": 10.881}, "sites": [["Li", "2a", 0, 0, 0], ["Li", "2c", 0, 0.5, 0.25], ["Eu", "2b", 0, 0, 0.5], ["Y", "2d", 0, 0.5, 0.75], ["F", "8g", 0.1598, 0.2778, 0.9161], ["F", "8g", 0.1682, 0.7765, 0.3302]], "relaxed_in": "r²SCAN", "starting_structure": "a calculated one from the Alexandria database"}, "ground_state": {"method": "r²SCAN", "program": "dft", "energy_above_hull_meV_per_atom": 1, "band_gap_eV": 1.07, "magnetic_order": "ferromagnetic", "kind_of_order_is_decided_in_this_method": false}, "notes_on_the_results": {"notes": ["Both edges belong to the majority spin.", "The conduction bands are as low at the zone-boundary point k = (0.5, 0.5, 0.5), to within 0.01 eV.", "The remaining notes are on the crystal's structure and ground state.", "Its Eu has a moment of about 6 μB, which marks it as trivalent, or nearly so. The real trivalent ion has no moment in its ground state, since its orbital moment, which is left out here, cancels its spin. r²SCAN also puts its one empty majority-spin 4f level at or just above the Fermi level, which closes any real gap or makes it far too narrow.", "The magnetic order is undecided, since the lowest states are too close to rank with confidence."]}, "run_times": {"this_property": ["HSE06 single point with band energies (12 atoms, 4×4×4 k-mesh, bands at 2 k-points, spin-polarised): 42 s on 16 vCPUs (Intel Xeon)."]}}